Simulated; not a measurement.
{"formula": "CaRhGa4", "space_group": "Cmcm", "property": "Bader charges", "method": {"name": "r²SCAN, with Bader's analysis of the density", "program": "our DFT code", "known_error": "In our tests on over 100 crystals, our DFT code's and VASP's mean charges of an element differed by 0.01 e in the median, and by about 0.3 e at most, in perchlorates, where our DFT code's match a calculation with all the electrons."}, "notes": ["Sites are numbered by element in the order of the structure's list, and are given only where an element's atoms differ by 0.05 e or more.", "A Bader charge is not an oxidation state: in a salt it's usually smaller, and in an alloy it also counts how the atoms share the space.", "Our own script averages the atoms' charges, and gives any maximum of the density on a bond between two like atoms of a non-metal or metalloid to those atoms.", "Electrons between the atoms, as in an electride, count as an atom's unless the density has a maximum there."], "structure": {"cell": {"a": 4.18, "b": 15.68, "c": 6.621}, "sites": [["Ca", "4c", 0, 0.377, 0.25], ["Rh", "4c", 0, 0.7224, 0.25], ["Ga", "4a", 0, 0, 0], ["Ga", "4c", 0, 0.5663, 0.25], ["Ga", "8f", 0, 0.181, 0.0507]], "relaxed_in": "r²SCAN", "starting_structure": "a calculated one from the Alexandria database"}, "values": {"mean_charges_e": {"Ca": 1.35, "Rh": -1.14, "Ga": -0.05}, "charges_of_unlike_sites_e": {"Ga1": -0.34, "Ga2": -0.08, "Ga3": 0.11}, "mean_basin_volumes_Å3": {"Ca": 13.4, "Rh": 20.7, "Ga": 18.6}}, "ground_state": {"method": "r²SCAN", "program": "our DFT code", "energy_above_hull_meV_per_atom": 73, "magnetic_order": "none"}, "notes_on_the_results": {"notes": ["The remaining notes are on the crystal's structure and ground state.", "Another structure of this formula, one built by analogy with a form of CaRhIn₄, in space group Pmma, lies 35 meV per atom below the crystal."]}, "run_times": {"this_property": ["Our DFT code, r²SCAN single point with Bader charges (12 atoms, 384 k-points): 81 s on 4 vCPUs (Intel Xeon)."]}}